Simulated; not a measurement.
{"property": "migration barrier of a dopant or an impurity", "host": "HfSiO4", "host_structure": "zircon-type", "guest": "Au", "defect": "interstitial Au", "charge": -1, "unpaired_electrons": 0, "choice_of_charge": "A rough first look in r²SCAN tried the charges +3, +1 and −1. This one was taken as the lowest of those over part of the gap. It needn't be the stable one at a given Fermi level.", "definition": "The highest point of the lowest path that was found on which the guest can travel without end in at least one direction, counted from the defect's lowest form (a form is a relaxed local minimum), at a fixed charge and spin. As for diffusion in equilibrium, the path needn't pass through that form, though a guest that starts there has to get out of it first. The guest may take a host atom's site while that atom stays beside it (within 3.3 Å for the lowest form, unless the path has a lower one, and about 4.7 Å on the way, or 0.3 Å more in the larger cell). It leaves out the energy to form the defect, and any trapping at others.", "method": "Plane-wave PAW DFT in our DFT code, on the host's r²SCAN lattice, with the supercell fixed and all atoms free. Forms were relaxed from many starts and joined by climbing-image elastic bands, in r²SCAN at 420 eV, in 96 sites with one mean-value k-point. The search then went on from its low forms and hops in 324 sites with the Γ point. In all it took 206 relaxations and 150 bands in r²SCAN. r²SCAN's barrier is from single points on the deciding structures, at 520 eV with one mean-value k-point. HSE06's adds to each of those the change from r²SCAN to HSE06 in the 96-site cell, where both relaxed the forms and the bands. HSE06 had no search of its own. The barrier has no spin polarisation. Single points at 420 eV, with the searches' k-points, then tested the lowest form and the highest saddle against r²SCAN's triplet and, if that lay under 2.5 eV above, against a start with opposite spins. Warnings about magnetism can come from those. A charged cell has a uniform background, and no correction, which would nearly cancel in a barrier. There is no zero-point, thermal, spin–orbit or added dispersion term.", "known_errors": "Against measured barriers of interstitials, r²SCAN missed 13 in covalent semiconductors, mostly silicon, by 0.11 eV on average (at worst 0.75 too low); 5 of H, Li and He in TiO₂, SnO₂ and In₂O₃ by 0.42 eV on average (at worst 1.15 too low); and 10 loosely measured ones, most in nitrides, by 0.43 eV on average (at worst 1.15 too low). HSE06 did about as well. None was of a halogen or in HfO₂, ZrO₂ or Al₂O₃, and a measured barrier can include trapping or be along a harder direction. The search can miss a lower form or path. A second one, with other random starts and twice the effort, moved 3 of 97 barriers by over 0.1 eV. VASP, on the same structures, came within 0.02 eV of 18 r²SCAN barriers of closed-shell defects in hosts with a gap, on average, and 0.11 at worst.", "migration_barrier_eV": {"r2SCAN": 0.39, "HSE06": 0.52}, "r2SCAN_barrier_is_for_travel": "along [0 0 1]", "directions": {"about": "These are r²SCAN's as relaxed, and those by extent count from form A. Directions and planes are in the conventional cell, and stand for their equivalents, which together may span more dimensions than one path does. All but the lowest had a lighter search, and so are upper bounds.", "r2SCAN_barriers_by_extent_of_travel_eV": {"along [0 0 1]": 0.39, "in all three dimensions": 1.04}}, "path": {"about": "Structures and energies here are r²SCAN's as relaxed, before the final single points, and energies count from form A. A letter stands for all of a form's copies by symmetry, and a hop may be taken either way. Up to five of the lowest forms are listed, with those on the path. Other atoms than those named may lie well off their sites.", "forms": {"A": {"r2SCAN_energy_eV": 0.0, "is": "Au between the sites, with a displaced O atom 2.7 Å from it. Nearest to the guest are 1 Si at 2.25 Å, 6 O at 2.35 to 2.70 Å, 1 Hf at 2.52 Å and 1 Si at 2.78 Å."}, "B": {"r2SCAN_energy_eV": 0.3, "is": "Au between the sites. Nearest to the guest are 1 Si at 2.27 Å, 4 O at 2.40 to 2.45 Å, 1 Si at 2.63 Å, 2 Hf at 2.64 to 2.67 Å and 1 O at 2.73 Å."}, "C": {"r2SCAN_energy_eV": 0.33, "is": "Au 0.9 Å from a site of O, with a displaced O atom 3.1 Å from it. Nearest to the guest are 1 Si at 2.24 Å, 5 O at 2.42 to 2.74 Å and 1 Hf at 2.54 Å."}, "D": {"r2SCAN_energy_eV": 0.73, "is": "Au between the sites, with a displaced O atom 3.2 Å from it. Nearest to the guest are 1 Si at 2.21 Å, 4 O at 2.28 to 2.60 Å and 1 Hf at 2.53 Å."}, "E": {"r2SCAN_energy_eV": 0.74, "is": "Au 1.0 Å from a site of O, with a displaced O atom 2.5 Å from it. Nearest to the guest are 1 Si at 2.20 Å, 4 O at 2.35 to 2.57 Å and 2 Hf at 2.57 to 2.72 Å."}}, "hops": [{"hop": 1, "between": ["B", "B"], "largest_moves": "Au by 1.5 Å", "r2SCAN_energies_along_it_eV": [0.3, 0.39, 0.34, 0.31, 0.3], "is_the_highest": true}], "a_sequence_of_hops_that_repeats": [1], "at_the_highest_saddle": "Nearest to the guest are 6 O at 2.38 to 2.67 Å, 2 Si at 2.54 Å and 2 Hf at 2.58 Å.", "r2SCAN_top_of_the_lowest_path_found_that_passes_through_A_as_relaxed_eV": 0.41, "in_HSE06": "Its value is from another path than this one, which comes close in r²SCAN."}, "r2SCAN_as_relaxed_by_sites_in_the_supercell_eV": {"96": 0.39, "324": 0.39, "96, for the larger cell's form and saddle": 0.39}, "structures": {"about": "The cells are the host's r²SCAN ones. The atoms are those within 4.5 Å of the guest, in Å from it, as r²SCAN relaxed them. The saddle needn't lie beside the lowest form.", "space_group": "I4_1/amd (141)", "conventional_cell_ang": [[6.582, 0.0, 0.0], [0.0, 6.582, 0.0], [0.0, 0.0, 5.971]], "supercell_ang": [[-9.872, 9.872, 8.957], [9.872, -9.872, 8.957], [9.872, 9.872, -8.957]], "lowest_form": ["Au 0.00 0.00 0.00", "Si 1.52 1.42 -0.85", "O 0.32 -2.29 -0.43", "O -1.97 -0.88 1.02", "Hf -2.00 1.38 0.67", "O -2.11 -0.08 -1.40", "O 1.66 -0.99 1.73", "O 1.69 0.07 -2.04", "O 0.81 2.57 0.25", "Si 1.58 -2.19 0.63", "O -0.61 1.33 2.48", "Hf 1.53 1.33 2.06", "Hf -1.88 -2.14 -0.91", "O 2.79 1.18 0.17", "Si -1.86 1.19 -2.38", "O -1.85 2.41 -1.28", "Si -1.84 -2.10 2.09", "O -0.59 -2.05 -2.76", "Hf 1.53 -2.03 -2.39", "O 2.74 -2.12 -0.49", "O 1.57 2.46 -2.11", "O -0.61 1.18 -3.42", "O -0.59 -2.08 3.13", "O -1.83 -3.31 1.02", "O -1.84 3.38 1.02", "O 1.56 -3.39 1.70", "O -3.98 1.22 0.21", "O -3.06 1.27 2.55", "Si -1.79 1.24 3.59", "O 1.45 -0.02 4.00", "Hf 1.51 1.22 -3.86", "O 1.94 3.37 1.96", "Hf 1.51 -2.09 3.59", "Si 1.42 4.21 0.58", "O -3.92 -2.13 -0.49"], "highest_saddle": ["Au 0.00 0.00 0.00", "O 0.64 -2.26 -0.40", "O 0.64 2.26 0.40", "Si 1.71 1.73 -0.75", "Si 1.71 -1.73 0.75", "O -2.17 -0.40 1.29", "O -2.17 0.40 -1.29", "Hf -1.77 1.70 0.77", "Hf -1.77 -1.70 -0.78", "O 1.83 -0.50 1.88", "O 1.83 0.50 -1.88", "O -0.45 1.63 2.63", "O -0.45 -1.63 -2.63", "Hf 1.67 1.70 2.23", "Hf 1.67 -1.70 -2.23", "Si -1.75 -1.62 2.24", "Si -1.75 1.62 -2.24", "O 2.93 1.60 0.33", "O 2.93 -1.60 -0.33", "O -1.67 -2.83 1.15", "O -1.67 2.83 -1.15", "O -0.47 -1.59 3.26", "O -0.47 1.59 -3.26", "O 1.73 -2.89 1.89", "O 1.73 2.89 -1.89", "O -3.81 1.71 0.37", "O -3.81 -1.71 -0.37", "O -1.67 -3.77 -1.17", "O -1.67 3.77 1.16", "O -2.90 1.75 2.70", "O -2.90 -1.75 -2.70", "Hf 1.64 -1.64 3.72", "Hf 1.64 1.64 -3.72", "Si -1.65 1.66 3.73", "Si -1.65 -1.66 -3.73", "O 1.63 0.43 4.15", "O 1.63 -0.43 -4.15"]}, "warnings_in_any_run_including_those_set_aside": {"cutoff_below_recommended": "The cutoff of 420 eV is below the recommended 500 eV.", "changed_orbitals": "An atom's p, d or f electrons moved to other orbitals or atoms between two SCF runs.", "lost_moment": "An atom or the cell lost its initial magnetic moment.", "neb_end_point": "The first end point is at least 0.008 eV higher than another geometry on the same side of the energy maximum, so the barrier from this end point is underestimated.", "neb_electronic_states": "The barrier may be based on energies from two different electronic states.", "barrier_in_doubt": "The path is highest at an end point, so it has no barrier, to the accuracy of force_tolerance."}, "run_times": ["a first look at one charge, with several r²SCAN relaxations side by side, in our DFT code (97 atoms): 681 s on 16 vCPUs (AMD EPYC).", "a stretch of the search, which is many r²SCAN relaxations and elastic bands, in our DFT code, 6 runs (97 to 325 atoms): 3,916 to 6,601 s each on 16 vCPUs (AMD EPYC).", "r²SCAN single point, in our DFT code, 2 runs (97 atoms): 20 to 27 s each on 16 vCPUs (AMD EPYC).", "r²SCAN single point, at the higher cutoff and on the finer mesh, in our DFT code, 3 runs (325 atoms): 157 to 209 s each on 16 vCPUs (AMD EPYC).", "relaxations in r²SCAN and then in HSE06, in our DFT code (97 atoms): 110 s on 16 vCPUs (AMD EPYC).", "elastic bands in r²SCAN and then in HSE06, with their ends' relaxations, in our DFT code, 2 runs (97 atoms): 677 to 783 s each on 16 vCPUs (AMD EPYC).", "HSE06 single point, in our DFT code (97 atoms): 66 s on 16 vCPUs (AMD EPYC).", "r²SCAN single points that test a closed shell against spin-polarised states, in our DFT code (325 atoms): 493 s on 16 vCPUs (AMD EPYC).", "r²SCAN and HSE06 single points that test a closed shell against spin-polarised states, in our DFT code, 2 runs (97 atoms): 260 to 262 s each on 16 vCPUs (AMD EPYC)."]}